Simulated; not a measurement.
{"material": "amorphous SiO₂/largely crystalline HfO₂ with an oxide layer of 75% Ta and 25% Ca", "family": "dipole layers between amorphous silica and largely crystalline hafnia", "design": {"dopant": "Ca", "codopant": "Ta", "share": 75}, "added_cations_1e14_per_cm2": {"Ca": 1.81, "Ta": 5.44}, "method": "Learned potentials made this structure. NEP89 quenched the two films, and PET-MAD relaxed them, and then, with every mass set to 25 u, melted the middle of the stack at 5000 K, held it at 3200 K for 4.5 ps, cooled it to 1400 K in 9 ps and then to 100 K, and relaxed it. r²SCAN at 500 eV (PAW, Γ point, dipole correction) then relaxed it for up to 12 steps, towards 0.12 eV/Å. Atoms tagged 0 stayed where the potentials put them, and those tagged 2 moved as one body. The undoped stacks' and crystalline oxides' values were calculated beforehand in the DFT code, with the same PAW files. A threshold shift is the vacuum step of a blank, which is the same stack with a layer of HfO₂, less this stack's.", "check_against_measurements": "This method missed its check: for six elements, differences between mean shifts were 0.32 V off, where 0.25 was allowed and predicting no change gives 0.44. That supports a large change's direction, and not its size. The other quantities are unchecked. No measured shift was compared for Ca.", "limits": "There is no silicon channel, gate metal or fixed charge, and the layer was put at the interface by hand. The potentials have no explicit long-range electrostatics. PET-MAD's energies favour large dipoles more than r²SCAN's do, so it probably exaggerates differences between layers. The slab's free faces can set its gap. The melt's height is fixed by an assumed volume for each oxide, which the added thickness mostly repeats.", "note": "This is one small glass. Its step scatters from glass to glass by 0.6 to 1.2 V, depending on the layer, so only the mean of many is a prediction. A state's shares are as the DFT code divides it among the atoms, and another division would give other shares.", "zero_of_the_shifts": "The blank only adds HfO₂ to HfO₂, which should shift nothing, yet its vacuum step lies 0.26 ± 0.05 V from that of the stack with no layer, for an unknown cause. So the zero of these shifts is unsure by about that much, and those from the blank were mostly more negative than the measured ones.", "threshold_shift_of_all_cells_V": {"mean": -0.268, "standard_error": 0.07, "cells": 128, "mean_from_the_stack_with_no_layer": -0.003}, "r2SCAN": {"vacuum_step_hafnia_less_silica_eV": -1.488, "slab_gap_eV": 3.618, "highest_filled_state_shares": {"O": 0.94, "Si": 0.03, "Hf": 0.01, "Ta": 0.0, "Ca": 0.01}, "lowest_empty_state_shares": {"O": 0.35, "Si": 0.0, "Hf": 0.06, "Ta": 0.59, "Ca": 0.0}, "threshold_shift_V": -0.435, "largest_force_left_eV_per_angstrom": 0.091, "dopants": {"Ca": {"effective_coordination_number": 4.61, "oxygen_bond_angstrom": 2.378, "share_of_its_oxygens_on_Si": 0.45, "share_of_its_oxygens_on_Hf": 0.64}, "Ta": {"effective_coordination_number": 5.41, "oxygen_bond_angstrom": 1.96, "share_of_its_oxygens_on_Si": 0.21, "share_of_its_oxygens_on_Hf": 0.64}}, "Si_O_Si_bridges": 42, "oxygens_on_one_Si": 12, "O_O_bonds": 0}, "structure_from_the_learned_potentials": {"cell_angstrom": [10.5, 10.5, 30.0], "elements": "O O O O O Si O Si O O O O Si O Si O Si O Si O O O O Si O Si Si Si O Si O O O Si O Si Si O Si Si O O Si O O Si O Si O O O O O O O Si Si O O O O Si O O O O O O Si O O Si O O O O Hf O Hf Hf Hf Hf O O O O O O O Hf O O O O O O Hf O Hf Hf O O O O O O Hf O O O O Hf O Hf O O O Hf O Hf O O O O Hf O O O O O Hf Hf Hf O O Hf Hf O O Hf O Hf Hf Hf Ta Ca Ta O O O Ta O O Ta Ta O O O O O O O O Ca O O O Ta O", "tags": "1110100010101001100111111110100100011111110100100011001110100000010000101121112222212122212111212212111121221121212122222211221222121111121121121111111111111111111111111", "positions_angstrom": [[3.868, 2.009, 10.308], [2.699, 7.67, 10.087], [5.86, 5.678, 12.273], [7.817, 4.798, 8.256], [8.781, 8.882, 16.542], [1.522, 1.25, 6.505], [5.402, 3.393, 7.999], [4.64, 0.647, 6.636], [5.991, 10.409, 13.314], [2.52, 8.545, 5.685], [4.282, 4.526, 10.056], [1.077, 5.396, 6.986], [4.322, 0.587, 9.69], [9.558, 6.74, 8.217], [8.636, 4.002, 7.1], [9.539, 0.986, 9.671], [2.176, 6.693, 11.22], [3.071, 0.876, 6.391], [10.462, 2.067, 8.858], [1.02, 7.466, 12.038], [0.086, 4.423, 12.378], [7.412, 6.553, 10.061], [1.227, 2.78, 14.096], [0.367, 4.392, 10.8], [8.848, 2.039, 12.064], [0.939, 7.61, 13.642], [8.631, 7.082, 13.97], [1.106, 8.886, 6.402], [8.196, 6.69, 12.452], [4.436, 5.568, 6.004], [0.708, 10.421, 5.942], [0.617, 2.99, 10.055], [4.964, 9.688, 6.002], [10.241, 6.297, 6.798], [1.336, 2.779, 5.899], [6.354, 9.881, 11.828], [4.363, 5.254, 12.89], [7.864, 10.177, 11.302], [4.693, 3.221, 10.995], [9.152, 0.673, 11.243], [3.345, 6.334, 12.279], [1.585, 5.389, 10.47], [2.011, 4.146, 6.532], [2.04, 8.719, 14.13], [1.316, 8.785, 8.029], [4.153, 4.334, 8.484], [0.558, 0.145, 15.134], [5.995, 3.208, 6.474], [0.04, 7.7, 6.02], [4.352, 5.691, 7.624], [9.441, 4.981, 10.273], [10.285, 0.153, 12.301], [7.597, 3.036, 6.369], [9.241, 5.176, 6.13], [2.962, 10.215, 9.577], [2.086, 10.024, 15.083], [6.839, 6.845, 11.563], [9.753, 3.099, 7.84], [6.139, 8.254, 11.745], [5.626, 4.54, 5.61], [3.855, 8.33, 7.924], [4.02, 8.399, 6.294], [4.667, 7.1, 5.558], [5.421, 1.825, 5.87], [1.115, 1.322, 8.05], [5.332, 10.421, 10.721], [2.792, 3.655, 7.885], [5.012, 0.698, 8.22], [2.661, 8.774, 8.946], [3.067, 4.83, 5.49], [2.985, 3.47, 16.393], [8.626, 5.834, 9.185], [9.015, 5.694, 14.655], [5.549, 3.087, 20.168], [2.272, 2.038, 24.509], [0.347, 3.066, 18.623], [4.015, 9.674, 20.267], [9.106, 3.262, 14.261], [7.522, 8.436, 24.082], [2.27, 5.85, 22.987], [0.521, 8.437, 24.085], [0.522, 3.186, 24.084], [7.522, 6.963, 22.694], [9.321, 8.357, 20.424], [0.521, 9.688, 22.5], [0.292, 8.11, 18.138], [0.522, 1.715, 22.694], [5.772, 7.291, 24.508], [0.522, 4.438, 22.502], [4.011, 4.455, 20.358], [9.269, 9.73, 24.455], [5.96, 1.784, 16.804], [2.254, 5.444, 20.938], [2.571, 3.668, 19.22], [9.27, 2.038, 24.508], [0.367, 4.237, 16.221], [4.022, 8.436, 24.085], [7.52, 1.713, 22.694], [10.303, 10.053, 16.97], [5.771, 5.85, 22.986], [6.04, 6.738, 16.991], [7.612, 2.88, 18.77], [9.384, 1.222, 17.069], [5.742, 8.286, 20.407], [2.271, 7.289, 24.51], [2.28, 0.204, 20.916], [5.77, 0.6, 22.984], [9.271, 7.289, 24.51], [5.832, 0.308, 20.844], [5.767, 5.681, 20.816], [4.019, 4.436, 22.503], [0.482, 4.319, 20.38], [7.521, 9.687, 22.498], [3.261, 2.775, 14.497], [4.019, 9.686, 22.501], [5.892, 9.718, 16.076], [2.269, 9.731, 24.458], [2.27, 0.601, 22.985], [0.522, 6.964, 22.695], [9.271, 0.601, 22.983], [5.771, 2.04, 24.509], [5.77, 4.482, 24.46], [4.652, 5.36, 18.635], [9.371, 5.678, 20.826], [7.521, 3.185, 24.085], [4.021, 1.714, 22.695], [3.112, 0.72, 14.813], [4.021, 6.962, 22.698], [7.519, 4.437, 22.501], [2.268, 4.481, 24.461], [7.471, 4.132, 20.335], [9.271, 5.85, 22.985], [9.305, 1.721, 19.025], [2.177, 8.411, 19.848], [9.267, 0.387, 20.828], [9.308, 6.852, 19.132], [5.934, 1.506, 18.798], [9.271, 4.479, 24.458], [4.163, 8.039, 18.469], [9.849, 1.429, 13.844], [5.772, 9.731, 24.457], [0.566, 9.622, 20.422], [7.506, 9.516, 20.376], [4.021, 3.185, 24.086], [6.25, 0.887, 15.032], [7.871, 3.959, 12.312], [7.012, 8.313, 16.466], [2.34, 6.144, 17.345], [7.428, 8.103, 18.559], [3.872, 3.706, 12.399], [2.286, 7.886, 17.969], [0.339, 5.541, 18.77], [5.252, 2.369, 14.405], [0.051, 4.483, 14.349], [5.818, 6.845, 19.065], [7.56, 0.296, 18.867], [1.155, 6.144, 14.303], [4.244, 4.952, 14.462], [6.212, 3.018, 11.27], [7.316, 7.684, 14.705], [9.28, 3.152, 20.638], [7.548, 5.688, 18.994], [2.101, 9.334, 16.639], [5.153, 4.595, 16.488], [0.366, 0.214, 18.807], [9.911, 8.082, 14.001], [4.258, 0.404, 18.807], [1.619, 4.245, 17.588], [8.058, 0.893, 14.69]]}, "structure_after_r2SCAN": {"cell_angstrom": [10.5, 10.5, 30.0], "elements": "O O O O O Si O Si O O O O Si O Si O Si O Si O O O O Si O Si Si Si O Si O O O Si O Si Si O Si Si O O Si O O Si O Si O O O O O O O Si Si O O O O Si O O O O O O Si O O Si O O O O Hf O Hf Hf Hf Hf O O O O O O O Hf O O O O O O Hf O Hf Hf O O O O O O Hf O O O O Hf O Hf O O O Hf O Hf O O O O Hf O O O O O Hf Hf Hf O O Hf Hf O O Hf O Hf Hf Hf Ta Ca Ta O O O Ta O O Ta Ta O O O O O O O O Ca O O O Ta O", "tags": "1110100010101001100111111110100100011111110100100011001110100000010000101121112222212122212111212212111121221121212122222211221222121111121121121111111111111111111111111", "positions_angstrom": [[3.992, 1.959, 10.372], [2.788, 7.638, 10.041], [6.002, 5.69, 12.264], [7.817, 4.798, 8.256], [9.176, 8.856, 16.437], [1.522, 1.25, 6.505], [5.402, 3.393, 7.999], [4.64, 0.647, 6.636], [6.105, 10.485, 13.31], [2.52, 8.545, 5.685], [4.345, 4.496, 10.053], [1.077, 5.396, 6.986], [4.383, 0.538, 9.708], [9.558, 6.74, 8.217], [8.636, 4.002, 7.1], [9.557, 0.989, 9.676], [2.278, 6.625, 11.136], [3.071, 0.876, 6.391], [10.462, 2.067, 8.858], [1.119, 7.398, 11.939], [0.229, 4.453, 12.35], [7.467, 6.599, 10.066], [1.475, 2.811, 14.039], [0.422, 4.4, 10.759], [9.03, 2.079, 12.095], [1.151, 7.621, 13.533], [8.874, 7.106, 13.916], [1.106, 8.886, 6.402], [8.369, 6.644, 12.433], [4.436, 5.568, 6.004], [0.708, 10.421, 5.942], [0.638, 2.981, 10.042], [4.964, 9.688, 6.002], [10.241, 6.297, 6.798], [1.336, 2.779, 5.899], [6.462, 9.901, 11.844], [4.51, 5.268, 12.858], [7.968, 10.225, 11.351], [4.839, 3.203, 10.961], [9.264, 0.701, 11.268], [3.456, 6.275, 12.191], [1.667, 5.346, 10.367], [2.011, 4.146, 6.532], [2.311, 8.717, 13.904], [1.316, 8.785, 8.029], [4.153, 4.334, 8.484], [0.927, 0.129, 14.998], [5.995, 3.208, 6.474], [0.04, 7.7, 6.02], [4.352, 5.691, 7.624], [9.485, 4.991, 10.256], [10.437, 0.171, 12.274], [7.597, 3.036, 6.369], [9.241, 5.176, 6.13], [2.998, 10.198, 9.61], [2.442, 9.995, 14.892], [6.985, 6.864, 11.597], [9.753, 3.099, 7.84], [6.31, 8.271, 11.858], [5.626, 4.54, 5.61], [3.855, 8.33, 7.924], [4.02, 8.399, 6.294], [4.667, 7.1, 5.558], [5.421, 1.825, 5.87], [1.115, 1.322, 8.05], [5.428, 10.34, 10.694], [2.792, 3.655, 7.885], [5.012, 0.698, 8.22], [2.661, 8.774, 8.946], [3.067, 4.83, 5.49], [3.348, 3.384, 16.291], [8.626, 5.834, 9.185], [9.264, 5.746, 14.662], [6.031, 3.024, 20.098], [2.784, 1.96, 24.394], [0.816, 3.005, 18.494], [4.501, 9.565, 20.131], [9.347, 3.288, 14.301], [8.034, 8.357, 23.967], [2.782, 5.771, 22.872], [1.033, 8.358, 23.97], [1.034, 3.107, 23.969], [8.034, 6.884, 22.579], [9.846, 8.296, 20.264], [1.033, 9.609, 22.385], [0.772, 8.006, 17.904], [1.034, 1.636, 22.58], [6.284, 7.212, 24.393], [1.034, 4.359, 22.387], [4.501, 4.392, 20.237], [9.781, 9.651, 24.341], [6.319, 1.852, 16.776], [2.765, 5.406, 20.83], [3.012, 3.629, 19.134], [9.782, 1.96, 24.393], [0.743, 4.282, 16.17], [4.534, 8.357, 23.971], [8.032, 1.635, 22.579], [10.734, 9.986, 16.833], [6.282, 5.771, 22.871], [6.507, 6.704, 16.893], [8.094, 2.812, 18.693], [9.839, 1.171, 16.922], [6.232, 8.21, 20.313], [2.783, 7.211, 24.396], [2.785, 0.144, 20.794], [6.282, 0.522, 22.869], [9.783, 7.21, 24.395], [6.34, 0.238, 20.724], [6.262, 5.618, 20.696], [4.531, 4.357, 22.388], [0.992, 4.251, 20.266], [8.033, 9.608, 22.384], [3.538, 2.766, 14.376], [4.531, 9.607, 22.386], [6.241, 9.759, 16.096], [2.781, 9.652, 24.344], [2.782, 0.522, 22.87], [1.033, 6.885, 22.58], [9.783, 0.522, 22.868], [6.283, 1.961, 24.394], [6.282, 4.403, 24.346], [5.153, 5.256, 18.504], [9.846, 5.607, 20.704], [8.033, 3.107, 23.97], [4.533, 1.635, 22.581], [3.46, 0.701, 14.605], [4.533, 6.884, 22.583], [8.031, 4.358, 22.386], [2.78, 4.402, 24.346], [7.995, 4.092, 20.226], [9.783, 5.771, 22.871], [9.789, 1.663, 18.898], [2.614, 8.382, 19.662], [9.77, 0.323, 20.714], [9.794, 6.786, 18.995], [6.408, 1.452, 18.762], [9.782, 4.4, 24.343], [4.631, 7.952, 18.393], [10.103, 1.458, 13.836], [6.284, 9.653, 24.343], [1.063, 9.599, 20.314], [8.001, 9.448, 20.256], [4.533, 3.106, 23.971], [6.502, 0.922, 15.016], [7.991, 3.949, 12.374], [7.389, 8.346, 16.413], [2.831, 6.081, 17.24], [7.887, 8.056, 18.479], [4.064, 3.692, 12.391], [2.744, 7.847, 17.786], [0.836, 5.494, 18.682], [5.565, 2.484, 14.427], [0.296, 4.512, 14.328], [6.293, 6.771, 18.954], [8.044, 0.235, 18.752], [1.38, 6.185, 14.245], [4.429, 4.984, 14.426], [6.364, 3.039, 11.221], [7.585, 7.783, 14.618], [9.793, 3.085, 20.524], [8.044, 5.628, 18.867], [2.565, 9.291, 16.426], [5.599, 4.471, 16.34], [0.818, 0.13, 18.662], [10.14, 8.12, 13.898], [4.761, 0.299, 18.695], [2.061, 4.208, 17.482], [8.29, 0.893, 14.644]]}, "run_times": ["melt and quench of 2 cells with the learned potential PET-MAD, 64 runs (169 atoms): 2,121 to 4,996 s each on 4 vCPUs (AMD EPYC, Intel Xeon).", "r²SCAN relaxation, 128 runs (169 atoms): 104 to 1,045 s each on 16 vCPUs (AMD EPYC, Intel Xeon).", "HSE06 single point, 4 runs (169 atoms): 406 to 755 s each on 16 vCPUs (AMD EPYC)."]}